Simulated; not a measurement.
{"formula": "ThFe2SiC", "space_group": "Cmcm", "property": "phonon-limited electrical resistivity", "method": {"name": "An attempt at harmonic phonons and their coupling to each spin's electrons by linear response in PBEsol, without spin–orbit coupling", "program": "dft", "known_error": "It leaves out magnons and disorder of the spins, and in our tests it gave 0.24 to 0.79 times the measured resistivities of seven magnets that are ordered at 300 K, and Fe's current a polarisation of 21%, against 77% measured in a film (arXiv:2412.20531)."}, "notes": ["It's in PBEsol since we don't run r²SCAN's linear response on magnets.", "The remaining notes are on the crystal's structure and ground state.", "r²SCAN can give a metal moments that are too large, or that the real one lacks, and can choose the wrong order."], "structure": {"cell": {"a": 3.766, "b": 10.986, "c": 7.194}, "sites": [["Th", "4c", 0, 0.4533, 0.25], ["Fe", "8f", 0, 0.1679, 0.0557], ["Si", "4c", 0, 0.7306, 0.25], ["C", "4a", 0, 0, 0]], "relaxed_in": "r²SCAN", "starting_structure": "a calculated one from the Materials Project"}, "values": {"resistivity_300K_microohm_cm": null}, "ground_state": {"method": "r²SCAN", "program": "dft", "energy_above_hull_meV_per_atom": 0, "magnetic_order": "antiferromagnetic"}, "notes_on_the_results": {"notes": ["No value is given. PBEsol loses its moments, so the response would be of another state than the ground state's. Either state may be the real one."]}, "run_times": {"this_property": ["PBEsol single point (20 atoms, 36 k-points, spin-polarised): 36 s on 4 vCPUs (Intel Xeon).", "PBEsol single point, 2 runs (20 atoms, 336 k-points): 20 s and 23 s (spin-polarised) on 16 vCPUs.", "PBEsol relaxation, 2 runs (20 atoms): 21 s (144 k-points, 3 steps) and 80 s (120 k-points, spin-polarised, 7 steps) on 16 vCPUs (Intel Xeon).", "Together these used 41 vCPU-minutes."]}}